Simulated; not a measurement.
{"formula": "TiTa3C4", "space_group": "Pm-3m", "property": "relaxed structure and formation energy", "method": {"name": "r²SCAN", "program": "dft", "known_error": "On alloys and other crystals with few anions or none in our tests, it missed measured formation enthalpies by 0.05 eV per atom and volumes by 1.5% on average. Its competing phases and elements may have used one too. Put on one zero, their energies agreed within 0.13 meV per atom in nine of ten, but about one magnetic run in fifty ended in another state."}, "notes": ["A learned potential took the relaxation's first steps, and DFT finished it. No distortion of lower symmetry was looked for, except any that an order of spins or orbitals brings, so the crystal may be unstable against one.", "The values with spin–orbit coupling rest on a further run, with no atom moved. All the others leave it out.", "The hull is built from a list of measured and predicted phases of these elements, in the same method. Most of those were relaxed by a learned potential and then loosely by DFT, which in a few left the potential's cell as it was.", "In our tests the cohesive energies of 22 transition metals missed by 0.4 eV per atom on average, and a compound carries its elements' errors in proportion.", "The states at the Fermi level are averaged over about 0.1 eV.", "A label such as C1 counts that element's sites, in the structure's order.", "The formation energy is relative to ω-Ti (lower in r²SCAN than its usual form), bcc Ta and graphite."], "structure": {"cell": {"a": 4.433}, "sites": [["Ti", "1a", 0, 0, 0], ["Ta", "3c", 0, 0.5, 0.5], ["C", "1b", 0.5, 0.5, 0.5], ["C", "3d", 0.5, 0, 0]], "relaxed_in": "r²SCAN", "before_relaxation": {"source": "a calculated one from the Alexandria database", "space_group": "Pm-3m", "cell": {"a": 4.449}, "sites": [["Ti", "1a", 0, 0, 0], ["Ta", "3c", 0, 0.5, 0.5], ["C", "1b", 0.5, 0.5, 0.5], ["C", "3d", 0.5, 0, 0]]}}, "values": {"formation_energy_eV_per_atom": -0.811, "energy_above_hull_meV_per_atom": 1, "cohesive_energy_eV_per_atom": 8.19, "band_gap_eV": 0.0, "states_at_fermi_level_per_eV_per_atom": 0.29, "unenhanced_sommerfeld_coefficient_mJ_per_K2_per_mol_of_atoms": 0.67, "density_g_per_cm3": 12.17, "volume_Å3_per_atom": 10.89, "magnetic_order": "none", "formation_energy_with_spin_orbit_eV_per_atom": -0.806, "band_gap_with_spin_orbit_eV": 0.0, "states_at_fermi_level_with_spin_orbit_per_eV_per_atom": 0.29, "dimensions_of_bonding": 3, "is_polar": false, "nearest_neighbours_Å": {"Ta–C": 2.22, "Ti–C": 2.22}, "neighbours": {"Ti": "6 C at 2.22 Å and 12 Ta at 3.13 Å [TiC₆ octahedron]", "Ta": "6 C at 2.22 Å, 4 Ti at 3.13 Å and 8 Ta at 3.13 Å [TaC₆ octahedron]", "C1": "6 Ta at 2.22 Å", "C2": "2 Ti at 2.22 Å and 4 Ta at 2.22 Å"}, "lowest_mixture_of_other_formulas": [{"formula": "TiTa4C5", "space_group": "I4/m", "share_of_atoms": 0.625, "formation_energy_eV_per_atom": -0.79, "structure_is_from": "our own calculations"}, {"formula": "TiTa2C3", "space_group": "Immm", "share_of_atoms": 0.375, "formation_energy_eV_per_atom": -0.848, "structure_is_from": "Alexandria"}], "energy_above_that_mixture_meV_per_atom": 1}, "notes_on_the_results": {"notes": ["Through its 6 C, Ti shares edges with 12 Ta, and corners with 6 Ti (Ti–C–Ti 180°). Through its 6 C, Ta shares edges with 4 Ti and 8 Ta, and corners with 6 Ta (Ta–C–Ta 180°).", "Another structure of this formula, one from our own calculations in space group I4/mmm, is level with the crystal, and has nearly the same volume.", "The relaxed crystal is itself among the listed phases, one from Alexandria.", "No lower state came from starting with parallel or opposed spins."]}, "run_times": {"relaxation_and_ground_state": ["The learned potential PET-MAD, first guess at the structure, which DFT may not use (8 atoms): 10 s on 4 vCPUs (AMD EPYC).", "r²SCAN single point, 10 runs: from 3 s (8 atoms, 500 k-points, light settings) to 17 s (16 atoms, 250 k-points, spin-polarised, light settings) on 4 vCPUs, summing to 80 s.", "r²SCAN relaxation (8 atoms, 500 k-points, 4 steps): 6 s on 4 vCPUs (Intel Xeon).", "r²SCAN single point with band energies (8 atoms, 500 k-points, bands at 118 k-points): 11 s on 4 vCPUs (AMD EPYC).", "r²SCAN single point with density of states (8 atoms, 256 k-points, 2,048-point k-mesh for the density of states): 8 s on 4 vCPUs (AMD EPYC).", "r²SCAN+SOC single point with density of states (8 atoms, 256 k-points, 2,048-point k-mesh for the density of states): 8 s on 16 vCPUs (AMD EPYC).", "Together these used 9.8 vCPU-minutes."]}}